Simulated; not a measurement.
{"material": "amorphous SiO₂/largely crystalline HfO₂ with an oxide layer of 75% Sn and 25% Lu", "family": "dipole layers between amorphous silica and largely crystalline hafnia", "design": {"dopant": "Lu", "codopant": "Sn", "share": 75}, "added_cations_1e14_per_cm2": {"Lu": 1.81, "Sn": 5.44}, "method": "Learned potentials made this structure. NEP89 quenched the two films, and PET-MAD relaxed them, and then, with every mass set to 25 u, melted the middle of the stack at 5000 K, held it at 3200 K for 4.5 ps, cooled it to 1400 K in 9 ps and then to 100 K, and relaxed it. r²SCAN at 500 eV (PAW, Γ point, dipole correction) then relaxed it for up to 12 steps, towards 0.12 eV/Å. Atoms tagged 0 stayed where the potentials put them, and those tagged 2 moved as one body. The undoped stacks' and crystalline oxides' values were calculated beforehand in the DFT code, with the same PAW files. A threshold shift is the vacuum step of a blank, which is the same stack with a layer of HfO₂, less this stack's.", "check_against_measurements": "This method missed its check: for six elements, differences between mean shifts were 0.32 V off, where 0.25 was allowed and predicting no change gives 0.44. That supports a large change's direction, and not its size. The other quantities are unchecked. No measured shift was compared for Lu. No measured shift was compared for Sn.", "limits": "There is no silicon channel, gate metal or fixed charge, and the layer was put at the interface by hand. The potentials have no explicit long-range electrostatics. PET-MAD's energies favour large dipoles more than r²SCAN's do, so it probably exaggerates differences between layers. The slab's free faces can set its gap. The melt's height is fixed by an assumed volume for each oxide, which the added thickness mostly repeats.", "note": "This is one small glass. Its step scatters from glass to glass by 0.6 to 1.2 V, depending on the layer, so only the mean of many is a prediction. A state's shares are as the DFT code divides it among the atoms, and another division would give other shares.", "zero_of_the_shifts": "The blank only adds HfO₂ to HfO₂, which should shift nothing, yet its vacuum step lies 0.26 ± 0.05 V from that of the stack with no layer, for an unknown cause. So the zero of these shifts is unsure by about that much, and those from the blank were mostly more negative than the measured ones. This layer's mean shift is negative from the blank and positive from the stack with no layer, so the calculation doesn't show which way it moves a threshold.", "threshold_shift_of_all_cells_V": {"mean": -0.09, "standard_error": 0.071, "cells": 122, "mean_from_the_stack_with_no_layer": 0.162}, "left_out_of_the_mean_because": "the gap was under 0.2 eV", "r2SCAN": {"vacuum_step_hafnia_less_silica_eV": -1.617, "slab_gap_eV": 0.014, "highest_filled_state_shares": {"Si": 0.01, "O": 0.68, "Hf": 0.02, "Sn": 0.27, "Lu": 0.02}, "lowest_empty_state_shares": {"Si": 0.01, "O": 0.85, "Hf": 0.02, "Sn": 0.08, "Lu": 0.04}, "threshold_shift_V": 0.109, "largest_force_left_eV_per_angstrom": 0.073, "dopants": {"Lu": {"effective_coordination_number": 6.68, "oxygen_bond_angstrom": 2.267, "share_of_its_oxygens_on_Si": 0.25, "share_of_its_oxygens_on_Hf": 0.67}, "Sn": {"effective_coordination_number": 4.55, "oxygen_bond_angstrom": 2.018, "share_of_its_oxygens_on_Si": 0.44, "share_of_its_oxygens_on_Hf": 0.48}}, "Si_O_Si_bridges": 41, "oxygens_on_one_Si": 14, "O_O_bonds": 0}, "structure_from_the_learned_potentials": {"cell_angstrom": [10.5, 10.5, 29.0], "elements": "Si O O O O O O Si O Si O O Si O Si Si O O O O O O O Si O Si Si Si O Si O O Si O Si O O O Si Si O O O O O O Si Si O O O O O O Si Si O O O O O Si Si O O O O Si O Si O Si O Hf Hf O Hf Hf Hf O O Hf Hf O O Hf Hf O Hf O O O O O O O Hf O Hf Hf O O O Hf O O O O O O Hf O O Hf O O O Hf O O O Hf O O O Hf O Hf O O O O O O O Hf Hf O Hf Hf O O O O O O O Sn O Lu O Lu O Sn O O Sn O O Sn O O Sn O O Sn O", "tags": "00010101010100010110011010101001110000010110100111100011001011001011111012222121222122121121212221111221221122111111122222211221112121211221211111111111111111111111111", "positions_angstrom": [[4.192, 7.309, 6.194], [10.113, 2.678, 6.87], [5.676, 0.878, 5.072], [3.852, 3.379, 9.752], [7.445, 2.252, 6.577], [5.277, 9.102, 13.061], [2.158, 2.069, 6.348], [5.841, 9.131, 11.536], [2.629, 6.923, 5.966], [2.267, 1.201, 12.197], [1.363, 6.406, 8.294], [1.456, 8.11, 10.255], [7.486, 5.762, 8.528], [6.693, 7.176, 8.415], [5.198, 10.013, 5.891], [8.977, 0.235, 9.61], [8.448, 8.192, 6.327], [7.559, 5.18, 10.001], [0.07, 10.337, 9.72], [10.499, 6.681, 5.927], [5.989, 3.708, 5.204], [3.789, 1.58, 12.544], [10.421, 6.016, 10.574], [3.377, 1.341, 7.144], [10.075, 8.975, 11.93], [1.363, 6.176, 6.667], [0.763, 9.42, 10.903], [5.959, 2.256, 5.954], [5.781, 0.191, 11.073], [1.162, 3.162, 7.03], [6.44, 9.789, 6.912], [8.134, 5.056, 15.081], [1.269, 6.555, 9.889], [8.125, 9.815, 13.68], [8.837, 1.728, 7.175], [5.156, 6.067, 5.834], [8.263, 9.516, 8.73], [6.666, 4.734, 7.574], [5.213, 7.354, 9.032], [7.744, 5.836, 13.7], [4.788, 8.552, 5.288], [5.915, 7.061, 18.461], [4.857, 5.841, 9.573], [4.737, 2.256, 7.054], [8.505, 0.358, 11.152], [1.644, 3.34, 8.586], [6.424, 5.077, 5.98], [8.555, 9.532, 12.167], [0.891, 4.702, 12.679], [4.769, 2.396, 16.289], [0.416, 3.905, 16.346], [8.926, 6.031, 7.845], [8.643, 1.626, 8.782], [3.774, 10.405, 6.56], [6.109, 1.895, 15.525], [7.562, 4.193, 11.298], [4.245, 7.67, 7.791], [7.83, 5.786, 5.479], [5.082, 8.333, 10.304], [1.404, 4.589, 6.343], [9.843, 9.366, 18.206], [10.065, 5.225, 11.963], [8.938, 6.659, 6.334], [8.978, 0.225, 6.562], [1.964, 10.19, 11.664], [2.813, 1.052, 8.641], [9.155, 6.191, 12.91], [2.548, 2.418, 9.536], [1.828, 2.144, 10.926], [3.895, 4.871, 10.406], [7.39, 8.573, 11.514], [8.029, 9.513, 7.12], [7.85, 6.846, 20.087], [9.564, 1.544, 23.501], [4.316, 9.377, 22.4], [0.817, 7.938, 23.925], [6.065, 1.542, 23.502], [0.653, 2.95, 18.374], [9.564, 6.793, 23.5], [2.41, 9.716, 18.071], [2.566, 8.26, 22.108], [7.814, 9.38, 22.404], [2.565, 6.79, 23.497], [4.331, 4.753, 20.174], [0.812, 5.497, 23.867], [0.815, 4.126, 22.399], [9.491, 5.434, 16.426], [7.81, 5.5, 23.874], [2.688, 0.355, 19.652], [7.902, 9.648, 20.29], [7.816, 2.692, 23.928], [9.983, 1.204, 15.448], [6.065, 3.012, 22.112], [7.82, 8.645, 16.209], [7.816, 7.941, 23.928], [4.314, 7.938, 23.926], [7.814, 4.13, 22.402], [3.077, 7.297, 19.167], [6.031, 0.323, 19.74], [6.252, 5.582, 19.839], [1.797, 1.807, 17.132], [2.565, 3.01, 22.107], [4.313, 2.689, 23.926], [1.077, 8.054, 18.484], [7.81, 0.25, 23.876], [9.553, 0.29, 21.917], [3.846, 5.302, 17.109], [4.772, 8.578, 16.081], [0.817, 2.688, 23.925], [2.56, 0.286, 21.915], [2.329, 5.492, 19.749], [0.654, 6.921, 20.137], [0.613, 4.284, 20.25], [4.315, 3.362, 17.942], [2.905, 6.462, 14.38], [0.946, 1.502, 19.792], [7.297, 1.806, 19.98], [0.816, 9.376, 22.4], [9.564, 8.264, 22.112], [6.06, 0.289, 21.916], [0.812, 0.247, 23.869], [4.315, 4.127, 22.399], [2.562, 5.536, 21.915], [6.168, 4.129, 18.319], [6.664, 2.897, 11.0], [6.065, 6.79, 23.501], [6.059, 5.539, 21.914], [9.525, 5.732, 19.763], [2.498, 3.708, 18.708], [6.834, 10.295, 18.07], [4.315, 0.247, 23.872], [7.854, 4.345, 20.284], [6.066, 8.263, 22.113], [4.314, 9.73, 20.305], [9.553, 5.54, 21.915], [1.975, 5.603, 15.976], [9.726, 0.177, 19.747], [9.565, 3.014, 22.112], [2.565, 1.54, 23.499], [1.085, 2.221, 15.318], [4.315, 5.496, 23.871], [0.927, 9.523, 20.239], [9.261, 6.767, 17.948], [4.349, 1.592, 19.127], [2.467, 3.868, 14.841], [1.423, 1.522, 13.489], [6.763, 7.015, 14.082], [4.219, 7.249, 17.483], [2.312, 7.687, 16.668], [8.444, 0.232, 16.403], [6.335, 0.301, 15.413], [7.76, 8.305, 18.352], [9.144, 3.928, 11.574], [7.788, 2.914, 18.466], [9.315, 4.203, 18.228], [2.47, 5.654, 10.513], [2.886, 9.559, 15.836], [7.388, 2.297, 16.527], [9.382, 1.585, 18.273], [5.695, 1.749, 12.24], [4.244, 4.606, 11.972], [0.263, 6.42, 15.425], [6.505, 8.862, 14.693], [6.958, 4.914, 12.609], [1.19, 5.87, 17.979], [2.765, 4.94, 13.2], [6.195, 2.457, 14.001]]}, "structure_after_r2SCAN": {"cell_angstrom": [10.5, 10.5, 29.0], "elements": "Si O O O O O O Si O Si O O Si O Si Si O O O O O O O Si O Si Si Si O Si O O Si O Si O O O Si Si O O O O O O Si Si O O O O O O Si Si O O O O O Si Si O O O O Si O Si O Si O Hf Hf O Hf Hf Hf O O Hf Hf O O Hf Hf O Hf O O O O O O O Hf O Hf Hf O O O Hf O O O O O O Hf O O Hf O O O Hf O O O Hf O O O Hf O Hf O O O O O O O Hf Hf O Hf Hf O O O O O O O Sn O Lu O Lu O Sn O O Sn O O Sn O O Sn O O Sn O", "tags": "00010101010100010110011010101001110000010110100111100011001011001011111012222121222122121121212221111221221122111111122222211221112121211221211111111111111111111111111", "positions_angstrom": [[4.192, 7.309, 6.194], [10.113, 2.678, 6.87], [5.676, 0.878, 5.072], [3.871, 3.346, 9.682], [7.445, 2.252, 6.577], [5.184, 9.055, 12.962], [2.158, 2.069, 6.348], [5.822, 9.172, 11.466], [2.629, 6.923, 5.966], [2.274, 1.087, 12.134], [1.363, 6.406, 8.294], [1.371, 8.006, 10.3], [7.486, 5.762, 8.528], [6.693, 7.176, 8.415], [5.198, 10.013, 5.891], [8.971, 0.235, 9.595], [8.448, 8.192, 6.327], [7.566, 5.231, 10.018], [0.058, 10.303, 9.713], [10.499, 6.681, 5.927], [5.989, 3.708, 5.204], [3.762, 1.454, 12.602], [10.428, 5.836, 10.538], [3.377, 1.341, 7.144], [10.061, 9.003, 11.958], [1.363, 6.176, 6.667], [0.734, 9.366, 10.878], [5.959, 2.256, 5.954], [5.779, 0.237, 11.052], [1.162, 3.162, 7.03], [6.44, 9.789, 6.912], [8.07, 5.142, 15.054], [1.248, 6.467, 9.884], [8.111, 9.846, 13.687], [8.837, 1.728, 7.175], [5.156, 6.067, 5.834], [8.263, 9.516, 8.73], [6.666, 4.734, 7.574], [5.213, 7.354, 9.032], [7.714, 5.845, 13.629], [4.788, 8.552, 5.288], [5.861, 7.117, 18.298], [4.846, 5.849, 9.586], [4.737, 2.256, 7.054], [8.506, 0.384, 11.144], [1.644, 3.34, 8.586], [6.424, 5.077, 5.98], [8.544, 9.577, 12.157], [0.774, 4.493, 12.695], [4.692, 2.417, 16.173], [0.376, 4.066, 16.122], [8.926, 6.031, 7.845], [8.643, 1.626, 8.782], [3.774, 10.405, 6.56], [6.03, 1.942, 15.395], [7.483, 4.202, 11.258], [4.245, 7.67, 7.791], [7.83, 5.786, 5.479], [5.068, 8.36, 10.271], [1.404, 4.589, 6.343], [9.752, 9.53, 17.943], [9.998, 5.097, 11.92], [8.938, 6.659, 6.334], [8.978, 0.225, 6.562], [2.005, 10.105, 11.551], [2.813, 1.052, 8.641], [9.128, 6.131, 12.834], [2.548, 2.405, 9.516], [1.873, 2.132, 10.938], [3.929, 4.812, 10.364], [7.368, 8.62, 11.525], [8.029, 9.513, 7.12], [7.815, 6.836, 19.87], [9.52, 1.513, 23.286], [4.272, 9.347, 22.185], [0.773, 7.908, 23.709], [6.021, 1.512, 23.286], [0.588, 2.975, 18.112], [9.52, 6.763, 23.285], [2.356, 9.799, 17.851], [2.522, 8.23, 21.892], [7.77, 9.35, 22.188], [2.521, 6.76, 23.282], [4.279, 4.729, 19.891], [0.767, 5.467, 23.651], [0.771, 4.096, 22.183], [9.512, 5.606, 16.287], [7.766, 5.469, 23.658], [2.652, 0.349, 19.524], [7.853, 9.646, 20.068], [7.772, 2.662, 23.712], [9.674, 1.522, 15.083], [6.021, 2.982, 21.897], [7.689, 8.66, 16.09], [7.772, 7.911, 23.712], [4.27, 7.908, 23.711], [7.769, 4.099, 22.186], [2.995, 7.336, 18.975], [5.988, 0.339, 19.553], [6.203, 5.606, 19.646], [1.517, 1.777, 16.734], [2.521, 2.98, 21.891], [4.269, 2.659, 23.71], [0.938, 8.064, 18.302], [7.766, 0.22, 23.661], [9.509, 0.26, 21.701], [3.817, 5.375, 16.9], [4.691, 8.662, 15.946], [0.773, 2.658, 23.71], [2.516, 0.256, 21.7], [2.292, 5.493, 19.532], [0.646, 6.914, 19.955], [0.584, 4.283, 20.007], [4.301, 3.408, 17.823], [2.864, 6.478, 14.117], [0.929, 1.526, 19.517], [7.336, 1.77, 19.733], [0.771, 9.346, 22.184], [9.519, 8.234, 21.897], [6.016, 0.259, 21.7], [0.767, 0.217, 23.653], [4.271, 4.097, 22.184], [2.517, 5.505, 21.699], [6.16, 4.204, 18.101], [6.54, 2.965, 10.888], [6.021, 6.76, 23.285], [6.015, 5.508, 21.699], [9.5, 5.74, 19.623], [2.434, 3.716, 18.389], [6.752, 10.273, 17.858], [4.271, 0.217, 23.656], [7.804, 4.334, 20.065], [6.022, 8.233, 21.897], [4.285, 9.715, 20.075], [9.508, 5.509, 21.7], [1.973, 5.638, 15.75], [9.668, 0.271, 19.533], [9.52, 2.984, 21.897], [2.521, 1.51, 23.283], [0.919, 2.404, 14.992], [4.27, 5.466, 23.655], [0.849, 9.537, 19.996], [9.437, 6.977, 17.846], [4.294, 1.624, 18.979], [2.471, 3.874, 14.648], [1.367, 1.294, 13.423], [6.792, 7.083, 14.026], [4.163, 7.298, 17.341], [2.251, 7.749, 16.475], [8.413, 0.283, 16.173], [6.232, 0.342, 15.264], [7.742, 8.34, 18.249], [9.034, 3.83, 11.576], [7.759, 2.992, 18.276], [9.271, 4.32, 18.021], [2.471, 5.582, 10.575], [2.826, 9.644, 15.808], [7.306, 2.289, 16.4], [9.345, 1.686, 18.036], [5.6, 1.838, 12.148], [4.253, 4.458, 11.926], [0.263, 6.535, 15.226], [6.378, 8.932, 14.566], [6.882, 4.938, 12.574], [1.183, 5.918, 17.753], [2.677, 4.937, 12.969], [6.164, 2.526, 13.892]]}, "run_times": ["melt and quench of 2 cells with the learned potential PET-MAD, 64 runs (167 atoms): 2,305 to 6,877 s each on 4 vCPUs (AMD EPYC, Intel Xeon).", "r²SCAN relaxation, 128 runs (167 atoms): 154 to 1,148 s each on 16 vCPUs (AMD EPYC, Intel Xeon).", "HSE06 single point, 4 runs (167 atoms): 559 to 958 s each on 16 vCPUs (AMD EPYC, Intel Xeon)."]}